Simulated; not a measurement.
{"formula": "Sc5Ag4Ga", "space_group": "P4/mmm", "property": "optical response and colour of a metal", "method": {"name": "r²SCAN", "program": "dft", "known_error": "In our tests on 21 metals, its reflectance near 633 nm missed the measured one by 4 percentage points in the median, but by 19 to 28 in copper, TiN and AuAl₂, and in an earlier test by 38 in VN."}, "notes": ["The spectrum is that of independent particles, without local fields or spin–orbit coupling. The free electrons' damping isn't calculated, but taken as 0.1 eV. The transitions between bands are smeared by 0.1 eV, and their lifetimes, which would smooth peaks and dips, are left out.", "A reflectance is a flat surface's at normal incidence, and the colour is that of its mirror reflection in daylight. They and ε are means over polarisations. The film is free-standing and has that mean ε, and the sunlight is AM1.5G. The sphere is far smaller than the wavelength, and a value for a range is a mean over photon energy.", "r²SCAN puts the filled d bands of Ag too high, so any transitions from them begin too low, in a true metal by some tenths of an eV.", "The lowest plasmon is taken as the first energy at which ε₁ rises through zero with an ε₂ under 2, or under 5 if that zero is sharp. The strongest peak of energy loss can lie far higher. Over 8 eV ε₁ often grazes zero, so the plasmon can be many eV wide, and another zero could have counted. Its energy hasn't been tested against measurement."], "structure": {"cell": {"a": 3.396, "c": 17.066}, "sites": [["Sc", "1a", 0, 0, 0], ["Sc", "2g", 0, 0, 0.2018], ["Sc", "2g", 0, 0, 0.4035], ["Ag", "2h", 0.5, 0.5, 0.0997], ["Ag", "2h", 0.5, 0.5, 0.3041], ["Ga", "1d", 0.5, 0.5, 0.5]], "relaxed_in": "r²SCAN", "starting_structure": "a calculated one from the Alexandria database"}, "values": {"unscreened_plasma_energy_of_free_electrons_eV": 4.17, "least_unscreened_plasma_energy_over_polarisations_eV": 3.22, "polarisation_of_plasmon_and_onset": "across c", "lowest_plasmon_eV": 11.58, "interband_onset_eV": null, "reflectance_percent": {"450 nm": 40, "550 nm": 40, "633 nm": 49, "650 nm": 50}, "permittivity_at_633_nm": {"ε1": -2.7, "ε2": 10}, "interband_ε2": {"0.5 eV": 76, "0.75 eV": 21, "1 eV": 16, "1.25 eV": 15, "1.5 eV": 14, "2 eV": 9.7, "3 eV": 9.1, "5 eV": 7.3}, "plasmonic_quality_−ε1/ε2_at_633_nm": 0.26, "colour_CIELAB": {"L*": 71, "a*": 5, "b*": 2, "C*": 5}, "sunlight_absorbed_by_an_opaque_piece_percent": 44, "daylight_through_a_10_nm_film_percent": 42, "width_of_hyperbolic_range_eV": 0.0, "absorption_of_a_small_sphere_in_water_um2_per_um3": {"400 to 700 nm": 24, "700 to 1350 nm": 8.8}, "mean_interband_ε2_from_800_to_2500_nm": 22}, "ground_state": {"method": "r²SCAN", "program": "dft", "energy_above_hull_meV_per_atom": 14, "magnetic_order": "none"}, "notes_on_the_results": {"notes": ["The free electrons' plasma energy is 4.17 eV (4.6 across c and 3.2 along c). The plasmon is given for light polarised across c, where the crystal conducts best. That polarisation's ε₁ first rises through zero at 2.26 eV, but with an ε₂ of 9.1 that is too damped to count as a plasmon. The lowest zero that is sharp, or has little loss, is the plasmon at 11.58 eV.", "Up to 8 eV, the mean ε₂ of the transitions between bands has a local peak of 11 at 6.4 eV. For light polarised across c, the ε₂ of the transitions between bands is already over 1 at 0.3 eV, the lowest energy that is looked at, so no onset is given. A clear window, in which it stays under 1 just above the plasmon, is looked for only where the plasmon lies under 5 eV.", "At 633 nm, depending on the polarisation, it reflects 50% across c and 46% along c, a contrast of 5 points by the unrounded values.", "The absorption of a small sphere of it in water has no strong, clear peak between 0.5 and 5 eV, but rises to 52 μm² per μm³ by 5 eV. The sphere's plasmon needs ε₁ near −3.5 and a small ε₂.", "From 3.08 eV to 3.40 eV, ε₁ is negative for one polarisation and positive for another, and that is the widest of several such stretches. But to count as hyperbolic it has to be larger in size than ε₂ in both, and no such range is 0.05 eV wide. Within that stretch it comes nearest at 3.24 eV, where ε is −0.52 + 8.3i across c and 1.1 + 8.7i along c."]}, "run_times": {"this_property": ["r²SCAN single point with independent-particle optics (10 atoms, 324 k-points, 162-point k-mesh for the optics, 158 bands, k·p interpolation between the k-points): 86 s on 4 vCPUs (AMD EPYC)."]}}